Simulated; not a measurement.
{"formula": "Sc10RuZn3", "space_group": "P6_3/mmc", "property": "orbital make-up of the electronic states", "method": {"name": "r²SCAN, with Löwdin's projections of the states", "program": "our DFT code", "known_error": "In our tests on 61 crystals, our DFT code and VASP agreed within 0.05 eV on a centre and 1 point on a share nine times in ten, but another choice of orbitals often changes a share by 10 to 60% of itself, and typically moves a centre by 0.1 eV, or by 0.3 for an early metal's d and 0.7 for a metal's p."}, "notes": ["Our DFT code projects the states on free atoms' orbitals, made orthogonal by Löwdin's method, and our own script averages over energy, so counts and shares are approximate.", "A shell's centre is the mean energy of the middle 80% of its filled states, over all its element's atoms, and its marks are the means around their 10% and 90% points. Its count includes its share of the bonds, so a formally empty shell has one too.", "In our tests against measurement (in arXiv:1505.05245 and arXiv:2007.11150), r²SCAN put the d states of Zn and Cd 1.6 to 3.2 eV too high.", "Energies are from the Fermi level, and states are counted down to −12 eV, or −17 for Sc 3d and Zn 3d. A shell may have gaps between its marks, so its centre is a mean and needn't be a level. Weight in a distant band can pull a mark far out, and the centre too.", "Densities of states are of both spins, and are converged to about 5%, except beside narrow peaks and in dips. Those at the Fermi level are averaged over about 0.1 eV, so beside a steep edge they take in its tail.", "The rest of the states lies in shells that aren't named, such as most elements' outer s, or in no orbital, as between the atoms. Most metals' empty p shells aren't projected on, so their neighbours' counts and shares take in part of that weight.", "The d shell of Sc is wide enough to take in part of the neighbours' states, so its weight in the filled states and at the Fermi level can be too high."], "caution": "The crystal's structure or ground state is in some doubt; see the notes after the results.", "structure": {"cell": {"a": 8.762, "c": 8.889}, "sites": [["Sc", "2a", 0, 0, 0], ["Sc", "6h", 0.5414, 0.0828, 0.25], ["Sc", "12k", 0.2072, 0.4144, 0.0579], ["Ru", "2c", "1/3", "2/3", 0.25], ["Zn", "6h", 0.8875, 0.775, 0.25]], "relaxed_in": "r²SCAN", "starting_structure": "a guess, made by putting other elements into another crystal's structure, and relaxing or resizing it with learned potentials"}, "values": {"filled_shells": {"Sc 3d": {"electrons_per_atom": 1.9, "centre_eV": -1.2, "lower_mark_eV": -3.2, "upper_mark_eV": -0.2}, "Ru 4d": {"electrons_per_atom": 7.6, "centre_eV": -2.62, "lower_mark_eV": -3.0, "upper_mark_eV": -1.7}, "Zn 3d": {"electrons_per_atom": 9.9, "centre_eV": -7.08, "lower_mark_eV": -7.3, "upper_mark_eV": -7.0}}, "states_at_the_fermi_level_per_eV_per_atom": 0.71, "mean_states_per_eV_per_atom_in_ranges_from_the_fermi_level": {"−1.5 to 0 eV": 0.86, "−0.3 to 0 eV": 0.82, "0 to 0.3 eV": 0.72, "0 to 1.5 eV": 1.18}, "shares_at_the_fermi_level_percent": {"Sc 3d": 77, "Ru 4d": 2, "the rest": 21}, "states_at_the_fermi_level_per_eV_per_atom_of_its_element": {"Sc 3d": 0.76, "Ru 4d": 0.16, "Zn 3d": 0.013}}, "ground_state": {"method": "r²SCAN", "program": "our DFT code", "energy_above_hull_meV_per_atom": 3, "magnetic_order": "ferromagnetic", "kind_of_order_is_decided_in_this_method": false}, "notes_on_the_results": {"notes": ["Within 1.5 eV of the Fermi level the density of states, per eV and atom and averaged over about 0.1 eV, is highest (1.88) at +1.45 eV. Within 1.5 eV of the Fermi level it is lowest (0.49) at −1.20 eV.", "The remaining notes are on the crystal's structure and ground state.", "The magnetic order is undecided, since the lowest states are too close to rank with confidence. DFT often gives a metal weak moments that the real one lacks, so this one's may not be real."]}, "run_times": {"this_property": ["Our DFT code, r²SCAN single point with density of states (28 atoms, 100 k-points, 648-point k-mesh for the density of states, spin-polarised): 3.4 min on 16 vCPUs (Intel Xeon)."]}}